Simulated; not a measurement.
{"property": "binding energies and charge levels of a defect pair", "host": "monoclinic HfO₂", "formula": "HfO2", "space_group": "P2_1/c", "defect": "Al on a site of Hf next to Ti on a site of Hf", "symbol": "Al_Hf–Ti_Hf", "method": "The defects' values and the gaps are calculated by DFT, and not measured. The main ones are the hybrid HSE06's, with PBE0's and r²SCAN's beside them where those were obtained. The program is the DFT code, a plane-wave PAW code, at 420 eV, with one mean-value k-point in each supercell. In every functional the cell is held at r²SCAN's lattice, and the host's sites and the distances between them are r²SCAN's. At each charge r²SCAN relaxed many starts in the small cell (sites, bonds made or broken, spins and random moves), and the best of those in the main cell. HSE06 then relaxed the best few at the charges that might be stable, with further starts where a carrier might settle on one atom. PBE0, whose gap is wider, relaxed HSE06's lowest states again. Charged cells have Kumagai and Oba's correction (Phys. Rev. B 89, 195205), by our own code, with the static permittivity. Band edges are the perfect crystal's in the same functional, a hybrid's from a coarse mesh plus r²SCAN's change to a fine one, and they aren't shifted to the measured gap. As a check of the size, r²SCAN's lowest structures were relaxed again in the large cell. There is no spin–orbit coupling, dispersion term or vibrational energy. Each run's spin is collinear and fixed. Open shells with no net spin were tried only on dangling bonds in a covalent crystal, or where some moments had turned over by themselves. Holes on separate anions were mostly tried only with parallel spins, so their net spin is undecided.", "known_error": "Against 60 measured levels of pairs, most of them in Si and none a deep one in an oxide, this method's HSE06 missed by 0.09 eV on average and by at most 0.42, so close levels or spins may be in the wrong order, and 14 of the 60 came out metastable or at or beyond a band's edge. Against 18 measured binding energies HSE06 missed by 0.21 eV on average and by at most 0.74, nearly always binding too strongly. Other functionals' values weren't checked against measurements. Levels in wide-gap oxides and nitrides are probably less sure, since they move with the share of exact exchange. The large cell moved about 95% of r²SCAN's levels and bindings by 0.09 eV or less, though it tends to move a layered host's further. Searching 61 defects again, with three times the random moves, found a lower state in HSE06 for 5 of them, by 0.2 to 0.5 eV, and at 7 of 183 stable charges.", "definitions": "The two parts are nearest neighbours of their kinds of site, and an interstitial lies beside its partner or on an atom beside it. A binding energy is the separate parts' energy less the pair's, so it's positive where they attract. At a fixed charge the parts share it in the cheapest way that their counted states allow, which may leave a hole (h⁺) or an electron (e⁻) to the crystal. At a given Fermi level each has its own stable charge, and electrons come and go at that level. A neutral defect is the lowest of its neutral state and its charged ones with their carriers given to the crystal, at the band's edge or self-trapped. Each charge has the lowest sites, shape and spin that were found for it, so a level may join states on unlike sites. Levels are thermodynamic. Stable charges, structures and unlabelled values are HSE06's. A level at or just beyond an edge is of a localised state, and may lie inside the real gap, above all where HSE06's is too narrow. Another functional's values are for the same charges, from its own valence band, and may lie outside its own gap. They're left out where no such state was obtained in it, or its lowest isn't counted. A state isn't counted if a carrier has over 30% of its weight spread on the far half of the atoms, so shallow, hydrogen-like levels are missing, and such a donor or acceptor shows as charged across the gap. Nor is one in which the host breaks down at an extreme charge, by joining its anions with more holes than the parts bring or by further atoms leaving their sites, though most that have a milder charge's shape do count, as do most pairs with v_O at +2. Such states weren't searched in full. A state's energy is its cell's less the perfect cell's, with its electrons exchanged at the valence band's top and no reservoir for its atoms. Its nearest atoms are in Å from its middle. An atom's moment is the spin in its share of the cell, which can be a neighbour's dangling bond's. A small v is a vacancy.", "notes_with_values_in_HSE06_unless_they_name_another_method": ["Some of these results are doubtful; see the notes after them."], "band_gap_eV": {"HSE06": 5.69, "PBE0": 6.45, "r2SCAN": 4.59}, "binding_energies": {"at_fixed_charge": [{"reaction": "Al_Hf(+1) + Ti_Hf(0) → Al_Hf–Ti_Hf(+1)", "binding_eV": {"HSE06": 0.24, "PBE0": 0.24}}, {"reaction": "Al_Hf(0) + Ti_Hf(0) → Al_Hf–Ti_Hf(0)", "binding_eV": {"HSE06": 0.16, "PBE0": 0.16, "r2SCAN": 0.16, "r2SCAN_in_the_large_cell": 0.16}}, {"reaction": "Al_Hf(-1) + Ti_Hf(0) → Al_Hf–Ti_Hf(-1)", "binding_eV": {"HSE06": 0.13, "PBE0": 0.13, "r2SCAN": 0.12, "r2SCAN_in_the_large_cell": 0.11}}, {"reaction": "Al_Hf(-1) + Ti_Hf(-1) → Al_Hf–Ti_Hf(-2)", "binding_eV": {"HSE06": -0.12, "PBE0": -0.12, "r2SCAN": -0.12, "r2SCAN_in_the_large_cell": -0.14}}, {"reaction": "Al_Hf(-1) + Ti_Hf(-2) → Al_Hf–Ti_Hf(-3)", "binding_eV": {"HSE06": -0.2, "PBE0": -0.2, "r2SCAN": -0.21, "r2SCAN_in_the_large_cell": -0.24}}], "by_fermi_level_in_HSE06": [{"fermi_level": "the host's own trapped hole's", "reaction": "Al_Hf(+1) + Ti_Hf(+1) + e⁻ → Al_Hf–Ti_Hf(+1)", "binding_eV": {"HSE06": 0.04}}, {"fermi_level": "mid-gap", "reaction": "Al_Hf(-1) + Ti_Hf(0) → Al_Hf–Ti_Hf(-1)", "binding_eV": {"HSE06": 0.13}}, {"fermi_level": "the conduction band's bottom", "reaction": "Al_Hf(-1) + Ti_Hf(-2) → Al_Hf–Ti_Hf(-3)", "binding_eV": {"HSE06": -0.2}}], "between_neutral_defects_in_HSE06": {"binding_eV": {"HSE06": 0.16}, "with_their_carriers_in_the_crystal": []}, "further_apart_in_r2SCAN": {"charge": -1, "about": "Some pairings beyond nearest neighbours, on the nearest pair's kinds of site, each relaxed once at its spin, with no search. A negative energy means that it's bound more strongly.", "pairings": [{"sites_apart_Å": 4.54, "energy_above_the_nearest_pair_eV": {"r2SCAN": 0.1}}]}}, "stable_charges_in_HSE06": [1, 0, -1, -2, -3], "charge_transition_levels": [{"transition": "(+1/0)", "above_valence_band_eV": {"HSE06": 0.56, "PBE0": 0.94, "r2SCAN": -0.06, "r2SCAN_in_the_large_cell": -0.06}, "below_conduction_band_in_HSE06_eV": 5.13}, {"transition": "(0/-1)", "above_valence_band_eV": {"HSE06": 0.87, "PBE0": 1.25, "r2SCAN": 0.23, "r2SCAN_in_the_large_cell": 0.24}, "below_conduction_band_in_HSE06_eV": 4.82}, {"transition": "(-1/-2)", "above_valence_band_eV": {"HSE06": 3.99, "PBE0": 4.37, "r2SCAN": 3.58, "r2SCAN_in_the_large_cell": 3.59}, "below_conduction_band_in_HSE06_eV": 1.7}, {"transition": "(-2/-3)", "above_valence_band_eV": {"HSE06": 5.38, "PBE0": 5.78, "r2SCAN": 4.54, "r2SCAN_in_the_large_cell": 4.55}, "below_conduction_band_in_HSE06_eV": 0.3}], "parts_alone": {"Al_Hf": {"stable_charges_in_HSE06": [1, 0, -1], "charge_transition_levels": [{"transition": "(+1/0)", "above_valence_band_eV": {"HSE06": 0.48, "PBE0": 0.86}, "below_conduction_band_in_HSE06_eV": 5.21}, {"transition": "(0/-1)", "above_valence_band_eV": {"HSE06": 0.84, "PBE0": 1.22, "r2SCAN": 0.19, "r2SCAN_in_the_large_cell": 0.19}, "below_conduction_band_in_HSE06_eV": 4.85}]}, "Ti_Hf": {"stable_charges_in_HSE06": [1, 0, -1, -2], "charge_transition_levels": [{"transition": "(+1/0)", "above_valence_band_eV": {"HSE06": 0.31, "PBE0": 0.69}, "below_conduction_band_in_HSE06_eV": 5.38}, {"transition": "(0/-1)", "above_valence_band_eV": {"HSE06": 3.74, "PBE0": 4.12, "r2SCAN": 3.33, "r2SCAN_in_the_large_cell": 3.33}, "below_conduction_band_in_HSE06_eV": 1.95}, {"transition": "(-1/-2)", "above_valence_band_eV": {"HSE06": 5.31, "PBE0": 5.71, "r2SCAN": 4.45, "r2SCAN_in_the_large_cell": 4.45}, "below_conduction_band_in_HSE06_eV": 0.38}]}}, "states": [{"method": "HSE06", "charge": 1, "stable_for_fermi_levels_eV": [0.0, 0.56], "net_spin_μB": 2, "structure": "One Al lies 0.38 Å from a 7-fold site of Hf, with 6 O at 1.84 to 2.12 Å. One Ti lies on a 7-fold site of Hf, with 7 O at 1.86 to 2.29 Å. Those two atoms are 3.92 Å apart. Its largest moments, in μB, are 0.94 on O and 0.80 on O.", "energy_eV": {"HSE06": 28413.009}, "of_which_Kumagai_Oba_correction_eV": -0.268, "nearest_atoms": ["Al -0.24 -1.23 1.51", "Ti 0.24 1.23 -1.51", "O 1.39 -2.08 1.52", "O 1.28 -0.21 -2.04", "O 1.77 2.21 -1.08", "O 0.48 -0.36 3.04", "O -1.29 -2.54 2.44", "O -0.44 2.57 -2.76", "O -0.96 -2.18 -0.08", "O -1.71 0.03 2.00", "O -1.46 0.30 -0.70", "O 0.71 0.33 0.43", "O -0.97 0.11 -3.08", "O -0.89 2.71 -0.18"], "next_state_found": {"method": "HSE06", "higher_by_eV": {"HSE06": 0.09}, "net_spin_μB": 2, "structure": "One Al lies 0.37 Å from a 7-fold site of Hf, with 6 O at 1.85 to 2.10 Å. One Ti lies on a 7-fold site of Hf, with 7 O at 1.85 to 2.28 Å. Those two atoms are 3.79 Å apart. Its largest moments, in μB, are 0.89 on O, 0.83 on O and 0.14 on O."}}, {"method": "HSE06", "charge": 0, "stable_for_fermi_levels_eV": [0.56, 0.87], "net_spin_μB": 1, "structure": "One Al lies 0.36 Å from a 7-fold site of Hf, with 6 O at 1.85 to 2.10 Å. One Ti lies on a 7-fold site of Hf, with 7 O at 1.89 to 2.31 Å. Those two atoms are 3.82 Å apart. Its largest moments, in μB, are 0.89 on O.", "energy_eV": {"HSE06": 28413.569}, "of_which_Kumagai_Oba_correction_eV": 0, "nearest_atoms": ["Al -0.18 -1.18 1.49", "Ti 0.18 1.18 -1.49", "O 1.45 -2.04 1.52", "O 1.33 -0.20 -2.06", "O -1.35 0.38 -0.71", "O 0.54 -0.32 3.06", "O -1.24 -2.49 2.44", "O -0.88 -2.20 -0.07", "O 1.82 2.24 -1.06", "O -0.42 2.60 -2.76", "O -1.66 0.06 2.04", "O 0.85 0.35 0.48", "O -0.89 0.15 -3.11", "O -0.84 2.79 -0.19"], "next_state_found": {"method": "HSE06", "higher_by_eV": {"HSE06": 0.07}, "net_spin_μB": 1, "structure": "One Al lies 0.38 Å from a 7-fold site of Hf, with 6 O at 1.84 to 2.08 Å. One Ti lies on a 7-fold site of Hf, with 7 O at 1.86 to 2.34 Å. Those two atoms are 2.98 Å apart. Its largest moments, in μB, are 0.88 on O."}}, {"method": "HSE06", "charge": -1, "stable_for_fermi_levels_eV": [0.87, 3.99], "net_spin_μB": 0, "structure": "One Al lies on a 7-fold site of Hf, with 6 O at 1.85 to 2.12 Å. One Ti lies on a 7-fold site of Hf, with 7 O at 1.87 to 2.33 Å. Those two atoms are 2.98 Å apart.", "energy_eV": {"HSE06": 28414.436}, "of_which_Kumagai_Oba_correction_eV": 0.429, "nearest_atoms": ["Al -1.11 -0.21 -0.97", "Ti 1.11 0.21 0.97", "O 0.43 0.80 -0.80", "O 0.08 1.59 1.71", "O -0.41 -0.87 0.73", "O -0.20 -1.66 -1.87", "O -2.66 -1.30 -0.29", "O 2.70 1.23 0.07", "O -1.88 1.02 -2.50", "O -2.27 1.26 0.04", "O 1.83 -1.25 2.36", "O 2.28 -1.39 -0.21", "O 2.35 1.22 2.66", "O -2.56 -1.49 -3.00"], "next_state_found": {"method": "HSE06", "higher_by_eV": {"HSE06": 0.02}, "net_spin_μB": 0, "structure": "One Al lies on a 7-fold site of Hf, with 6 O at 1.86 to 2.13 Å. One Ti lies on a 7-fold site of Hf, with 7 O at 1.88 to 2.37 Å. Those two atoms are 3.48 Å apart."}}, {"method": "HSE06", "charge": -2, "stable_for_fermi_levels_eV": [3.99, 5.38], "net_spin_μB": 1, "structure": "One Al lies 0.34 Å from a 7-fold site of Hf, with 6 O at 1.82 to 2.28 Å. One Ti lies on a 7-fold site of Hf, with 7 O at 1.98 to 2.33 Å. Those two atoms are 2.95 Å apart. Its largest moments, in μB, are 0.90 on Ti.", "energy_eV": {"HSE06": 28418.425}, "of_which_Kumagai_Oba_correction_eV": 1.035, "nearest_atoms": ["Al -1.12 -0.21 -0.93", "Ti 1.12 0.21 0.93", "O 0.36 0.85 -0.89", "O -0.50 -0.91 0.69", "O -0.25 -1.63 -1.90", "O 0.02 1.70 1.70", "O -2.74 -1.28 -0.32", "O -2.32 1.27 -0.01", "O 2.72 1.30 -0.01", "O 1.80 -1.31 2.41", "O 2.24 -1.37 -0.24", "O -1.95 1.11 -2.59", "O 2.33 1.26 2.63", "O -2.61 -1.44 -3.03"], "next_state_found": {"method": "HSE06", "higher_by_eV": {"HSE06": 0.06}, "net_spin_μB": 1, "structure": "One Ti lies on a 7-fold site of Hf, with 7 O at 2.03 to 2.32 Å. One Al lies on a 7-fold site of Hf, with 6 O at 1.87 to 2.16 Å. Those two atoms are 3.32 Å apart. Its largest moments, in μB, are 0.89 on Ti."}}, {"method": "HSE06", "charge": -3, "stable_for_fermi_levels_eV": [5.38, 5.69], "net_spin_μB": 2, "structure": "One Al lies on a 7-fold site of Hf, with 6 O at 1.86 to 2.17 Å. One Ti lies on a 7-fold site of Hf, with 7 O at 2.11 to 2.49 Å. Those two atoms are 3.99 Å apart. Its largest moments, in μB, are 1.62 on Ti.", "energy_eV": {"HSE06": 28423.81}, "of_which_Kumagai_Oba_correction_eV": 1.834, "nearest_atoms": ["Al -0.13 -1.45 1.36", "Ti 0.13 1.45 -1.36", "O 1.41 -0.43 1.52", "O 0.80 -2.92 0.50", "O 0.49 -2.15 3.07", "O -0.95 -0.36 -0.06", "O -1.72 -2.55 2.07", "O 1.94 0.38 -1.11", "O 1.35 3.05 -2.15", "O 0.93 2.19 0.51", "O -1.29 0.03 2.43", "O -0.50 -0.04 -2.87", "O -1.49 2.62 -0.35", "O -1.05 2.59 -3.09", "O -1.57 -2.78 -0.65"], "next_state_found": {"method": "HSE06", "higher_by_eV": {"HSE06": 0.09}, "net_spin_μB": 2, "structure": "One Ti lies on a 7-fold site of Hf, with 7 O at 2.14 to 2.35 Å. One Al lies 0.34 Å from a 7-fold site of Hf, with 6 O at 1.87 to 2.32 Å. Those two atoms are 3.28 Å apart. Its largest moments, in μB, are 1.60 on Ti."}}, {"method": "HSE06", "charge": -5, "stable_for_fermi_levels_eV": null, "net_spin_μB": 0, "structure": "One Ti lies 0.54 Å from a 7-fold site of Hf, with 6 O at 2.05 to 2.50 Å and 1 Hf at 2.70 Å. One Al lies on a 7-fold site of Hf, with 6 O at 1.86 to 2.11 Å. Those two atoms are 3.63 Å apart.", "energy_eV": {"HSE06": 28437.333}, "of_which_Kumagai_Oba_correction_eV": 3.845}], "search": {"charges_tried": [-5, -4, -3, -2, -1, 0, 1, 2], "r2SCAN_relaxations_in_the_small_cell": 420, "r2SCAN_relaxations_in_the_main_cell": 47, "HSE06_relaxations": 31}, "host_crystal": {"lattice": "relaxed in r²SCAN", "primitive_cell_Å": ["5.1140 0.0000 -0.0063", "0.0000 5.1815 0.0000", "-0.8642 0.0000 5.2243"], "atoms_Å": ["Hf 0.8923 0.2168 1.5230", "Hf 3.3574 4.9648 3.6950", "Hf 3.7896 2.8075 1.0828", "Hf 0.4602 2.3740 4.1351", "O -0.1845 3.8465 2.7241", "O 4.4343 1.3350 2.4938", "O 4.0022 1.2557 5.1060", "O 0.2476 3.9258 0.1120", "O 1.6318 0.8613 3.4243", "O 2.6180 4.3202 1.7937", "O 2.1859 3.4521 4.4058", "O 2.0639 1.7294 0.8121"], "static_permittivity_in_r2SCAN_xx_yy_zz": [19.8, 18.3, 15.0], "supercells": {"small": {"atoms": 96, "nearest_image_Å": 10.6}, "main": {"atoms": 144, "nearest_image_Å": 12.4, "matrix": [[-1, 2, -1], [1, 2, 1], [2, -1, -1]], "k_point": [0.23, -0.23, -0.208]}, "large": {"atoms": 288, "nearest_image_Å": 15.9}}}, "notes_on_the_results": {"notes_with_values_in_HSE06_unless_they_name_another_method": ["Al_Hf–Ti_Hf(+1) has a state in which atoms of the host have joined or left their sites to take the further holes, which isn't counted. It would lie under the less positive charges for a Fermi level below 1.29 eV. The state that is given lies 1.15 eV above it.", "Al_Hf–Ti_Hf(+2) has a state in which atoms of the host have joined or left their sites to take the further holes, which isn't counted. It would lie under the less positive charges for a Fermi level below 0.93 eV.", "Al_Hf(+1) has a state in which atoms of the host have joined or left their sites to take the further holes, which isn't counted. It would lie under the less positive charges for a Fermi level below 1.15 eV. The state that is given lies 0.98 eV above it.", "Al_Hf(+2) has a state in which atoms of the host have joined or left their sites to take the further holes, which isn't counted. It would lie under the less positive charges for a Fermi level below 0.94 eV.", "In HSE06 the host traps a hole by itself, 0.10 eV from the band's edge, so a further one that a defect holds no more than 0.05 eV deeper isn't counted."]}, "run_times": ["search of many r²SCAN relaxations, four at a time, in the small cell, 10 runs (96 atoms): 1,504 to 4,782 s each on 16 vCPUs (AMD EPYC).", "r²SCAN relaxation, in the main cell, 49 runs: 79 to 910 s each on 8 vCPUs (AMD EPYC, Intel Xeon).", "HSE06 band edges, in the primitive cell (12 atoms): 17 s on 32 vCPUs (AMD EPYC).", "r²SCAN band edges, in the primitive cell, 2 runs (12 atoms): 8 to 42 s each on 32 vCPUs (AMD EPYC).", "HSE06 relaxation, in the main cell, 32 runs: 7 to 32 s each on one H100.", "r²SCAN relaxation, in the large cell: 94 s on 32 vCPUs (AMD EPYC).", "r²SCAN relaxation, in the large cell, 5 runs: 7 to 14 s each on one H100.", "PBE0 relaxation, in the main cell, 7 runs: 6 to 19 s each on one H100.", "PBE0 band edges, in the primitive cell (12 atoms): 15 s on 32 vCPUs (AMD EPYC)."]}